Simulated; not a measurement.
{"material": "amorphous SiO₂/largely crystalline HfO₂ with an oxide layer of 50% Ca and 50% Sr", "family": "dipole layers between amorphous silica and largely crystalline hafnia", "design": {"dopant": "Sr", "codopant": "Ca", "share": 50}, "added_cations_1e14_per_cm2": {"Ca": 3.63, "Sr": 3.63}, "method": "Learned potentials made this structure. NEP89 quenched the two films, and PET-MAD relaxed them, and then, with every mass set to 25 u, melted the middle of the stack at 5000 K, held it at 3200 K for 4.5 ps, cooled it to 1400 K in 9 ps and then to 100 K, and relaxed it. r²SCAN at 500 eV (PAW, Γ point, dipole correction) then relaxed it for up to 12 steps, towards 0.12 eV/Å. Atoms tagged 0 stayed where the potentials put them, and those tagged 2 moved as one body. The undoped stacks' and crystalline oxides' values were calculated beforehand in the DFT code, with the same PAW files. A threshold shift is the vacuum step of a blank, which is the same stack with a layer of HfO₂, less this stack's.", "check_against_measurements": "This method missed its check: for six elements, differences between mean shifts were 0.32 V off, where 0.25 was allowed and predicting no change gives 0.44. That supports a large change's direction, and not its size. The other quantities are unchecked. No measured shift was compared for Ca. Measured with Sr alone, in other stacks: the most negative of five caps of unknown dose (Kirsch et al., Applied Physics Letters, 2008), whose shifts were 0.25 to 0.6 V in size (Sivasubramani et al., VLSI Symposium 2007).", "limits": "There is no silicon channel, gate metal or fixed charge, and the layer was put at the interface by hand. The potentials have no explicit long-range electrostatics. PET-MAD's energies favour large dipoles more than r²SCAN's do, so it probably exaggerates differences between layers. The slab's free faces can set its gap. The melt's height is fixed by an assumed volume for each oxide, which the added thickness mostly repeats.", "note": "This is one small glass. Its step scatters from glass to glass by 0.6 to 1.2 V, depending on the layer, so only the mean of many is a prediction. A state's shares are as the DFT code divides it among the atoms, and another division would give other shares.", "zero_of_the_shifts": "The blank only adds HfO₂ to HfO₂, which should shift nothing, yet its vacuum step lies 0.26 ± 0.05 V from that of the stack with no layer, for an unknown cause. So the zero of these shifts is unsure by about that much, and those from the blank were mostly more negative than the measured ones.", "threshold_shift_of_all_cells_V": {"mean": -1.178, "standard_error": 0.075, "cells": 127, "mean_from_the_stack_with_no_layer": -0.917}, "r2SCAN": {"vacuum_step_hafnia_less_silica_eV": -0.442, "slab_gap_eV": 3.703, "highest_filled_state_shares": {"O": 0.95, "Si": 0.0, "Hf": 0.03, "Ca": 0.01, "Sr": 0.01}, "lowest_empty_state_shares": {"O": 0.67, "Si": 0.23, "Hf": 0.0, "Ca": 0.09, "Sr": 0.02}, "threshold_shift_V": -1.052, "largest_force_left_eV_per_angstrom": 0.107, "dopants": {"Ca": {"effective_coordination_number": 4.4, "oxygen_bond_angstrom": 2.329, "share_of_its_oxygens_on_Si": 0.69, "share_of_its_oxygens_on_Hf": 0.38}, "Sr": {"effective_coordination_number": 4.98, "oxygen_bond_angstrom": 2.501, "share_of_its_oxygens_on_Si": 0.58, "share_of_its_oxygens_on_Hf": 0.47}}, "Si_O_Si_bridges": 42, "oxygens_on_one_Si": 12, "O_O_bonds": 0}, "HSE06_on_that_structure": {"vacuum_step_hafnia_less_silica_eV": -0.577, "slab_gap_eV": 4.687}, "structure_from_the_learned_potentials": {"cell_angstrom": [10.5, 10.5, 29.0], "elements": "O Si Si O O Si Si O O Si O O Si O O O O O Si O O O O O O O O O Si O O Si O O O Si Si O O O Si O O O Si O O Si O O Si Si Si O Si O O O O Si O O Si Si Si O Si Si O O O O Hf Hf O Hf Hf O O O Hf Hf O O O O O O O O O O Hf O O O Hf Hf Hf O O O O O O Hf O Hf O O O O O O O O O Hf Hf Hf O O O Hf O O O Hf O O Hf Hf Hf O O Hf O O Hf O O Hf O Hf Ca Sr Sr Ca O Ca O O Ca O O O O O Sr Sr", "tags": "1000101111101001001100001010101011101111000010000101110001101010001001101211121122121222121222211212211122211212112222212111111212112122221111221111111111111111", "positions_angstrom": [[10.374, 0.046, 10.126], [2.773, 7.508, 6.172], [5.548, 6.995, 6.976], [3.584, 1.217, 7.917], [2.297, 1.833, 10.007], [3.217, 6.475, 8.683], [10.174, 5.072, 10.734], [3.004, 3.386, 11.947], [3.966, 10.184, 10.221], [4.674, 9.804, 11.686], [7.496, 2.578, 9.44], [2.497, 7.604, 7.772], [1.706, 2.643, 11.273], [8.548, 8.969, 6.014], [0.393, 4.509, 6.751], [2.054, 8.043, 12.406], [6.854, 7.806, 7.488], [10.115, 5.268, 9.114], [3.672, 1.13, 9.517], [4.911, 8.159, 11.718], [9.142, 8.653, 8.585], [6.147, 5.694, 6.215], [2.276, 0.732, 5.785], [8.913, 0.657, 7.552], [0.532, 3.704, 10.946], [10.33, 0.14, 5.407], [10.499, 9.711, 12.859], [8.212, 4.478, 7.458], [10.267, 0.338, 11.768], [4.796, 1.503, 5.635], [8.74, 5.263, 11.424], [2.027, 4.667, 6.705], [2.925, 6.712, 10.224], [8.654, 0.704, 11.874], [4.951, 2.016, 9.93], [0.05, 9.358, 9.005], [5.946, 3.202, 9.533], [4.008, 0.069, 12.89], [8.087, 8.549, 11.375], [4.112, 5.624, 12.504], [6.69, 4.342, 6.916], [7.545, 0.778, 5.291], [4.416, 7.71, 6.02], [2.776, 3.269, 6.295], [7.672, 10.076, 11.18], [5.593, 3.934, 8.058], [2.401, 5.958, 5.737], [9.656, 5.201, 7.567], [9.346, 6.672, 6.956], [0.896, 1.507, 12.157], [8.824, 0.057, 6.02], [4.522, 4.059, 12.17], [1.674, 7.432, 11.007], [0.892, 8.272, 9.862], [1.202, 10.078, 6.112], [2.55, 5.073, 8.193], [4.798, 6.534, 8.337], [0.595, 6.241, 11.439], [5.578, 4.24, 10.791], [6.364, 1.635, 6.048], [6.211, 10.426, 11.792], [6.475, 1.238, 7.63], [7.428, 2.756, 16.286], [3.366, 1.736, 6.402], [7.773, 1.135, 8.614], [0.888, 9.844, 7.703], [4.97, 7.0, 12.927], [8.456, 7.984, 7.28], [6.737, 3.186, 5.803], [6.505, 6.523, 12.951], [7.534, 10.428, 9.609], [1.851, 8.677, 5.519], [4.723, 3.174, 19.617], [4.581, 2.152, 23.283], [8.49, 2.439, 17.55], [8.144, 3.601, 19.508], [0.958, 8.564, 19.355], [2.83, 1.004, 23.707], [6.554, 2.153, 19.499], [4.893, 9.555, 17.851], [2.827, 10.069, 22.18], [6.333, 10.068, 22.178], [8.044, 5.14, 18.256], [4.58, 3.405, 21.701], [9.658, 2.166, 19.82], [6.332, 8.695, 23.648], [9.83, 8.694, 23.659], [8.091, 8.657, 21.696], [7.987, 2.452, 14.82], [2.828, 6.256, 23.708], [6.255, 9.879, 20.077], [4.58, 0.68, 21.892], [9.828, 4.814, 22.184], [8.08, 5.933, 21.888], [6.331, 1.003, 23.706], [2.853, 9.407, 19.864], [8.091, 8.684, 19.583], [4.58, 7.402, 23.28], [2.774, 5.472, 17.955], [1.072, 8.656, 21.696], [8.082, 3.407, 21.699], [9.871, 9.99, 20.055], [6.257, 4.591, 20.056], [0.786, 9.859, 17.82], [1.079, 0.684, 21.891], [2.827, 4.816, 22.186], [4.579, 5.93, 21.893], [0.908, 3.356, 19.572], [6.608, 7.418, 19.275], [6.332, 3.444, 23.654], [4.199, 1.441, 18.692], [8.082, 0.683, 21.888], [2.907, 1.554, 16.007], [9.636, 7.614, 19.074], [1.079, 3.405, 21.704], [2.826, 8.696, 23.648], [6.33, 6.255, 23.707], [8.082, 2.15, 23.282], [6.33, 4.817, 22.183], [4.92, 8.544, 15.865], [4.581, 8.655, 21.696], [8.053, 10.182, 18.14], [1.628, 7.1, 18.246], [6.18, 0.63, 18.246], [4.257, 6.704, 18.77], [6.133, 1.734, 16.541], [9.86, 4.626, 20.128], [8.082, 7.402, 23.279], [1.031, 4.432, 17.945], [9.826, 3.442, 23.658], [9.863, 0.791, 18.438], [2.774, 0.375, 17.494], [1.077, 7.403, 23.281], [2.835, 4.229, 19.95], [9.827, 6.251, 23.709], [9.83, 10.064, 22.182], [9.83, 0.999, 23.709], [1.078, 5.931, 21.893], [4.711, 8.451, 19.562], [4.62, 4.256, 17.946], [5.249, 3.328, 13.389], [6.162, 5.753, 17.979], [2.83, 3.445, 23.659], [1.079, 2.15, 23.286], [9.538, 7.692, 12.962], [2.086, 10.286, 14.094], [9.953, 6.115, 17.159], [6.224, 1.069, 13.92], [1.279, 1.675, 18.482], [7.015, 6.65, 10.801], [6.731, 4.241, 16.254], [9.965, 6.287, 14.62], [4.337, 3.377, 15.785], [6.129, 9.718, 15.065], [4.224, 7.513, 14.239], [6.046, 7.027, 16.533], [3.016, 9.337, 16.138], [2.985, 5.253, 16.041], [1.968, 6.19, 14.098], [7.9, 4.779, 13.967]]}, "structure_after_r2SCAN": {"cell_angstrom": [10.5, 10.5, 29.0], "elements": "O Si Si O O Si Si O O Si O O Si O O O O O Si O O O O O O O O O Si O O Si O O O Si Si O O O Si O O O Si O O Si O O Si Si Si O Si O O O O Si O O Si Si Si O Si Si O O O O Hf Hf O Hf Hf O O O Hf Hf O O O O O O O O O O Hf O O O Hf Hf Hf O O O O O O Hf O Hf O O O O O O O O O Hf Hf Hf O O O Hf O O O Hf O O Hf Hf Hf O O Hf O O Hf O O Hf O Hf Ca Sr Sr Ca O Ca O O Ca O O O O O Sr Sr", "tags": "1000101111101001001100001010101011101111000010000101110001101010001001101211121122121222121222211212211122211212112222212111111212112122221111221111111111111111", "positions_angstrom": [[10.364, 0.051, 10.108], [2.773, 7.508, 6.172], [5.548, 6.995, 6.976], [3.584, 1.217, 7.917], [2.289, 1.749, 10.009], [3.217, 6.475, 8.683], [10.18, 5.048, 10.72], [2.98, 3.371, 11.877], [4.0, 10.112, 10.109], [4.659, 9.746, 11.6], [7.5, 2.572, 9.435], [2.497, 7.604, 7.772], [1.688, 2.604, 11.239], [8.548, 8.969, 6.014], [0.393, 4.509, 6.751], [2.027, 8.049, 12.378], [6.854, 7.806, 7.488], [10.115, 5.268, 9.114], [3.679, 1.089, 9.506], [4.904, 8.107, 11.622], [9.142, 8.653, 8.585], [6.147, 5.694, 6.215], [2.276, 0.732, 5.785], [8.913, 0.657, 7.552], [0.53, 3.674, 10.886], [10.33, 0.14, 5.407], [10.462, 9.705, 12.829], [8.212, 4.478, 7.458], [10.233, 0.336, 11.752], [4.796, 1.503, 5.635], [8.739, 5.23, 11.385], [2.027, 4.667, 6.705], [2.916, 6.71, 10.216], [8.619, 0.689, 11.827], [4.947, 1.993, 9.928], [0.05, 9.358, 9.005], [5.94, 3.176, 9.519], [3.951, 0.055, 12.744], [8.101, 8.52, 11.322], [4.088, 5.582, 12.416], [6.69, 4.342, 6.916], [7.545, 0.778, 5.291], [4.416, 7.71, 6.02], [2.776, 3.269, 6.295], [7.66, 10.039, 11.14], [5.593, 3.934, 8.058], [2.401, 5.958, 5.737], [9.656, 5.201, 7.567], [9.346, 6.672, 6.956], [0.845, 1.515, 12.141], [8.824, 0.057, 6.02], [4.502, 4.026, 12.101], [1.661, 7.424, 10.987], [0.882, 8.259, 9.844], [1.202, 10.078, 6.112], [2.55, 5.073, 8.193], [4.798, 6.534, 8.337], [0.602, 6.216, 11.411], [5.574, 4.226, 10.75], [6.364, 1.635, 6.048], [6.193, 10.36, 11.732], [6.475, 1.238, 7.63], [7.452, 2.672, 16.058], [3.366, 1.736, 6.402], [7.773, 1.135, 8.614], [0.888, 9.844, 7.703], [4.955, 6.95, 12.83], [8.456, 7.984, 7.28], [6.737, 3.186, 5.803], [6.485, 6.468, 12.854], [7.515, 10.41, 9.574], [1.851, 8.677, 5.519], [4.763, 3.096, 19.386], [4.613, 2.058, 23.039], [8.507, 2.342, 17.309], [8.179, 3.521, 19.274], [0.979, 8.485, 19.129], [2.862, 0.91, 23.463], [6.591, 2.081, 19.257], [4.958, 9.489, 17.642], [2.859, 9.975, 21.936], [6.365, 9.974, 21.934], [8.082, 5.063, 18.033], [4.612, 3.311, 21.457], [9.688, 2.083, 19.569], [6.364, 8.601, 23.404], [9.862, 8.6, 23.415], [8.123, 8.563, 21.452], [8.01, 2.387, 14.587], [2.86, 6.162, 23.464], [6.295, 9.811, 19.838], [4.612, 0.586, 21.648], [9.86, 4.72, 21.94], [8.112, 5.839, 21.644], [6.363, 0.909, 23.462], [2.884, 9.346, 19.6], [8.121, 8.605, 19.343], [4.612, 7.308, 23.036], [2.808, 5.381, 17.751], [1.104, 8.562, 21.452], [8.114, 3.313, 21.455], [9.893, 9.911, 19.816], [6.288, 4.512, 19.815], [0.794, 9.765, 17.584], [1.111, 0.59, 21.647], [2.859, 4.722, 21.942], [4.611, 5.836, 21.649], [0.942, 3.266, 19.339], [6.635, 7.343, 19.049], [6.364, 3.35, 23.41], [4.249, 1.365, 18.464], [8.114, 0.589, 21.644], [2.913, 1.439, 15.827], [9.664, 7.539, 18.858], [1.111, 3.311, 21.46], [2.858, 8.602, 23.404], [6.362, 6.161, 23.463], [8.114, 2.056, 23.038], [6.362, 4.723, 21.939], [4.96, 8.468, 15.724], [4.613, 8.561, 21.452], [8.087, 10.09, 17.889], [1.653, 6.999, 18.059], [6.237, 0.559, 18.02], [4.294, 6.66, 18.479], [6.156, 1.65, 16.29], [9.9, 4.54, 19.881], [8.114, 7.308, 23.035], [1.076, 4.32, 17.704], [9.858, 3.348, 23.414], [9.889, 0.705, 18.198], [2.798, 0.282, 17.336], [1.109, 7.309, 23.036], [2.871, 4.159, 19.711], [9.859, 6.157, 23.464], [9.862, 9.97, 21.938], [9.862, 0.905, 23.465], [1.11, 5.837, 21.648], [4.751, 8.374, 19.334], [4.655, 4.18, 17.724], [5.224, 3.264, 13.294], [6.203, 5.674, 17.744], [2.862, 3.351, 23.415], [1.111, 2.056, 23.042], [9.548, 7.676, 12.917], [2.082, 10.203, 14.025], [9.996, 6.023, 16.983], [6.194, 1.028, 13.804], [1.318, 1.565, 18.29], [7.031, 6.629, 10.743], [6.756, 4.153, 16.052], [9.979, 6.191, 14.475], [4.326, 3.264, 15.613], [6.126, 9.642, 14.874], [4.194, 7.459, 14.125], [6.15, 6.955, 16.299], [3.034, 9.214, 16.017], [3.028, 5.162, 15.843], [1.956, 6.117, 13.993], [7.929, 4.746, 13.851]]}, "run_times": ["melt and quench of 2 cells with the learned potential PET-MAD, 64 runs (160 atoms): 1,929 to 5,325 s each on 4 vCPUs (AMD EPYC, Intel Xeon).", "r²SCAN relaxation, 127 runs (160 atoms): 106 to 887 s each on 16 vCPUs (AMD EPYC, Intel Xeon).", "HSE06 single point, 4 runs (160 atoms): 398 to 723 s each on 16 vCPUs (AMD EPYC, Intel Xeon)."]}